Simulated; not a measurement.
{"formula": "RbZn4(BO3)3", "space_group": "P2/c", "property": "point defect", "of": {"defect": "Rb vacancy"}, "method": {"name": "HSE06 supercell at one k-point, with the atoms held where r²SCAN left them after a search in PBEsol, and corrected for its size", "program": "VASP 6.6.1, with our DFT code for the band gap and the permittivities, and pydefect 0.10.1 for the correction", "known_error": "This sort of defect wasn't checked systematically, but donors' levels deeper than 0.1 eV were 0.3 eV from measured ones on average, and anion vacancies' 0.5 eV; it binds localised holes less deeply than our study in r²SCAN, by up to 2 eV in the widest gaps."}, "notes": ["Charges from +1 to −1 were calculated, in a supercell of 68 atoms whose images lie 8.5 Å apart. There, at one mean-value k-point, away from Γ, VASP relaxed five defect structures with PBEsol, and then, with r²SCAN, the best at each charge that the defect held. A relaxation stops, often at its first step in the second functional, once it is predicted to gain under 4 meV more in the first or 8 meV in the second, and that gain is counted. One that runs out of steps may have up to 50 meV left. The size correction (after Kumagai and Oba) uses a static permittivity of 6.7 to 8.2 by axis.", "The remaining notes are on the crystal's structure and ground state.", "The gap in r²SCAN is typically 20 to 30% too narrow, by our tests."], "caution": "Some of these results are doubtful; see the notes after them.", "values": {"host_band_gap_eV": 4.76, "stable_charges": [0, -1], "further_charges_may_be_stable": true, "transition_levels": [{"charges": "0/-1", "above_valence_band_eV": null, "below_conduction_band_eV": null}]}, "structure": {"cell": {"a": 6.854, "b": 5, "c": 12.696, "beta": 92.46}, "sites": [["Rb", "2e", 0, 0.2289, 0.25], ["Zn", "4g", 0.209, 0.3348, 0.5609], ["Zn", "4g", 0.487, 0.1494, 0.1246], ["B", "2f", 0.5, 0.6538, 0.25], ["B", "4g", 0.1897, 0.1531, 0.9535], ["O", "2f", 0.5, 0.3773, 0.25], ["O", "4g", 0.0436, 0.2525, 0.8914], ["O", "4g", 0.2628, 0.1057, 0.4381], ["O", "4g", 0.2737, 0.2956, 0.0378], ["O", "4g", 0.4065, 0.2087, 0.669]], "relaxed_in": "r²SCAN", "starting_structure": "a measured one from the Crystallography Open Database"}, "ground_state": {"method": "r²SCAN", "program": "our DFT code", "energy_above_hull_meV_per_atom": 4, "magnetic_order": "none"}, "notes_on_the_results": {"notes": ["VASP then ran HSE06 on two of the defect's structures and on the perfect cell, with the atoms held. Those are the states that were stable in r²SCAN or might become so, and the hybrid hasn't tested any other charge. The valence-band top is the perfect cell's highest level, moved by r²SCAN's step from its k-point to the true top, and the gap of 4.8 eV is HSE06's by our DFT code.", "As the Fermi level rises through the gap, the defect's charge goes from 0 to −1. (0/−1) isn't settled: at a charge of 0, the study in r²SCAN, with self-interaction taken out, traps its hole, and the hybrid binds it less than that study does, and by under 0.6 eV if at all, on a structure from that study. It isn't known whether the defect can turn positive.", "Counting from the valence-band top, the study from r²SCAN's energies, in the same gap, has (0/−1) at 1.26 eV. That study's energy at a charge of 0 isn't plain r²SCAN's, whose self-interaction tends to spread a carrier. The trapped hole's energy is taken from its orbital, as calculated in the same structure without that carrier.", "At a charge of −1, its 10 nearest O (at first 2.99 to 3.51 Å away) move about 0.1 Å outwards, its 2 nearest B (at first 3.42 Å away) move about 0.05 Å outwards, and its 2 nearest Zn (at first 3.59 Å away) move about 0.05 Å inwards.", "With self-interaction taken out, the study in r²SCAN traps a hole 1.26 eV from the valence-band top, at a charge of 0. Methods can differ by half an eV or more on such a carrier, even on one structure.", "These further numbers aren't settled. A state at a charge of 0 isn't counted, since a carrier is bound less than in r²SCAN with its self-interaction taken out. If it is counted, then by HSE06's own states, at 0 and −1, (0/−1) lies 0.46 eV above the valence-band top.", "No starting structure put a second hole into the first one's distortion, so a state with two may lie lower than any here, which would deepen its level or add one.", "HSE06 often makes so wide a gap too narrow, by a few tenths of an eV or, in the widest, by over 2 eV, so levels may lie further from one edge or both than is given, and one just inside the true gap may be missed."]}, "run_times": {"this_property": ["Our DFT code, r²SCAN single point (34 atoms, 24 k-points): 45 s on 4 vCPUs (Intel Xeon).", "Our DFT code, HSE06 single point with band energies (34 atoms, 18 k-points, bands at 1 k-point): 2.6 min on 16 vCPUs (Intel Xeon).", "Our DFT code, r²SCAN single point with band energies (34 atoms, 50 k-points, bands at 4 k-points): 18 s on 16 vCPUs (Intel Xeon).", "Our DFT code, r²SCAN DFPT Γ-point phonons, permittivity and Born charges with their ground state (34 atoms, 24 k-points, further k-points of its own for the field's response): 3.3 min on 16 vCPUs (Intel Xeon).", "pydefect, finite-size charge corrections, 14 runs: 2 to 5 s each on 4 vCPUs (AMD EPYC), summing to 39 s.", "Its runs, timed or not, include those on the perfect crystal, and the semilocal search for the defect's structures."]}}